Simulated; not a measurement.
{"formula": "HfZrPt", "space_group": "Fmmm", "property": "electric field gradients and quadrupole couplings", "method": {"name": "r²SCAN", "program": "dft", "known_error": "These runs use the DFT code's usual PAW data, as the ground state did."}, "notes": ["The gradients are for atoms at rest. Vzz is the tensor's principal value of largest size. A coupling is the size of eQVzz/h, for the isotope's tabulated quadrupole moment Q (Stone, IAEA, INDC(NDS)-0833, 2021).", "Spin–orbit coupling is left out, which can move the gradients at and beside Hf and Pt. In our tests it moved some heavy elements' by next to nothing, and Bi's in Bi₂Se₃ by over half.", "We haven't compared a gradient at Pt with measurement, so the known error doesn't cover it.", "The gradients are those of the magnetic state, whose order, uneven filling of the orbitals or slight distortion can give a site a gradient or an asymmetry that the structure's symmetry forbids. Where it makes a site's atoms differ, the largest is given. An NQR line leaves out the hyperfine field of that order, which would split it."], "caution": "Some of these results are doubtful; see the notes after them.", "values": {"sites": {"Hf": {"Vzz_1e21_V_per_m2": -11.0, "asymmetry": 0.96, "isotope": "177Hf", "quadrupole_coupling_size_MHz": 899, "highest_NQR_line_MHz": 174}, "Zr": {"Vzz_1e21_V_per_m2": 10.7, "asymmetry": 0.56, "isotope": "91Zr", "quadrupole_coupling_size_MHz": 45.3, "highest_NQR_line_MHz": 12.9}, "Pt": {"Vzz_1e21_V_per_m2": 15.8, "asymmetry": 0.5, "Vzz_axis": "along b"}}}, "structure": {"cell": {"a": 5.454, "b": 8.975, "c": 9.822}, "sites": [["Hf", "8i", 0, 0, 0.1538], ["Zr", "8h", 0, 0.3354, 0], ["Pt", "8f", 0.25, 0.25, 0.25]], "relaxed_in": "r²SCAN", "starting_structure": "a calculated one from the Alexandria database"}, "ground_state": {"method": "r²SCAN", "program": "dft", "energy_above_hull_meV_per_atom": 19, "magnetic_order": "ferrimagnetic", "kind_of_order_is_decided_in_this_method": false}, "notes_on_the_results": {"notes": ["By Löwdin's projections in the DFT code, Pt's d orbitals hold 8.85 electrons, and dxy + dx²−y² − (dxz + dyz)/2 − dz² is −0.04, with z along the axis of Vzz. These counts move charge from anions to cations, so they compare only between sites with like neighbours, and to about 0.03 electron. A positive imbalance makes Vzz more positive, but uneven p orbitals, which aren't counted, often outweigh it.", "The gradient at Pt is what is left of large parts that cancel.", "At Hf and Zr, a coarser mesh of k-points may change the gradient by up to a quarter, or by 0.04 × 10²¹ V/m² where it is small.", "Where the asymmetry is near 1, Vzz's sign and axis say little.", "The remaining notes are on the crystal's structure and ground state.", "The crystal lies 19 meV per atom above another structure of this formula, one built by analogy with a form of HfZrP, in space group Pnma.", "The magnetic order is undecided, since the lowest states are too close to rank with confidence. DFT often gives a metal weak moments that the real one lacks, so this one's may not be real."]}, "run_times": {"this_property": ["r²SCAN single point with electric field gradients (6 atoms, 3,375 k-points, spin-polarised): 2.9 min on 16 vCPUs (Intel Xeon).", "r²SCAN single point with electric field gradients on a coarser k-mesh as a check (6 atoms, 12×12×12 k-mesh, spin-polarised): 69 s on 16 vCPUs (Intel Xeon).", "r²SCAN single point (6 atoms, 720 k-points, spin-polarised): 1.9 min on 4 vCPUs (AMD EPYC).", "Together these used 73 vCPU-minutes."]}}